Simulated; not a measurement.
{"material": "amorphous SiO₂/largely crystalline HfO₂ with an oxide layer of 75% V and 25% Dy", "family": "dipole layers between amorphous silica and largely crystalline hafnia", "design": {"dopant": "V", "codopant": "Dy", "share": 25}, "added_cations_1e14_per_cm2": {"Dy": 1.81, "V": 5.44}, "method": "Learned potentials made this structure. NEP89 quenched the two films, and PET-MAD relaxed them, and then, with every mass set to 25 u, melted the middle of the stack at 5000 K, held it at 3200 K for 4.5 ps, cooled it to 1400 K in 9 ps and then to 100 K, and relaxed it. r²SCAN in our DFT code at 500 eV (PAW, Γ point, dipole correction) then relaxed it for up to 12 steps, towards 0.12 eV/Å. Atoms tagged 0 stayed where the potentials put them, and those tagged 2 moved as one body. The undoped stacks' and crystalline oxides' values were calculated beforehand in our DFT code, with the same PAW files. A threshold shift is the vacuum step of a blank, which is the same stack with a layer of HfO₂, less this stack's. The learned potential is poor for open 4f shells, so it melted Y in place of Dy, and only the DFT relaxation tells the two apart. There Dy is trivalent, with its 4f electrons held in the core, so their levels are left out of the gap.", "check_against_measurements": "This method missed its check: for six elements, differences between mean shifts were 0.32 V off, where 0.25 was allowed and predicting no change gives 0.44. That supports a large change's direction, and not its size. The other quantities are unchecked. Measured with Dy alone, in other stacks: about −0.25 V from a 1 nm cap, of which an unknown share reached the interface (Van Elshocht et al., Journal of Vacuum Science and Technology B 27, 209, 2009). No measured shift was compared for V.", "limits": "There is no silicon channel, gate metal or fixed charge, and the layer was put at the interface by hand. The potentials have no explicit long-range electrostatics. PET-MAD's energies favour large dipoles more than r²SCAN's do, so it probably exaggerates differences between layers. The slab's free faces can set its gap. The melt's height is fixed by an assumed volume for each oxide, which the added thickness mostly repeats.", "note": "This is one small glass. Its step scatters from glass to glass by 0.6 to 1.2 V, depending on the layer, so only the mean of many is a prediction. A state's shares are as our DFT code divides it among the atoms, and another division would give other shares.", "caution": "Some of these results are doubtful; see the notes after them.", "zero_of_the_shifts": "The blank only adds HfO₂ to HfO₂, which should shift nothing, yet its vacuum step lies 0.26 ± 0.05 V from that of the stack with no layer, for an unknown cause. So the zero of these shifts is unsure by about that much, and those from the blank were mostly more negative than the measured ones. This layer's mean shift is negative from the blank and positive from the stack with no layer, so the calculation doesn't show which way it moves a threshold.", "threshold_shift_of_all_cells_V": {"mean": -0.246, "standard_error": 0.07, "cells": 124, "mean_from_the_stack_with_no_layer": 0.017}, "r2SCAN": {"vacuum_step_hafnia_less_silica_eV": -2.378, "slab_gap_eV": 1.619, "highest_filled_state_shares": {"Si": 0.04, "O": 0.95, "Hf": 0.0, "Dy": 0.01, "V": 0.0}, "lowest_empty_state_shares": {"Si": 0.0, "O": 0.29, "Hf": 0.04, "Dy": 0.0, "V": 0.67}, "threshold_shift_V": 1.417, "largest_force_left_eV_per_angstrom": 0.064, "dopants": {"Dy": {"effective_coordination_number": 4.72, "oxygen_bond_angstrom": 2.215, "share_of_its_oxygens_on_Si": 0.56, "share_of_its_oxygens_on_Hf": 0.22}, "V": {"effective_coordination_number": 3.77, "oxygen_bond_angstrom": 1.714, "share_of_its_oxygens_on_Si": 0.14, "share_of_its_oxygens_on_Hf": 0.64}}, "Si_O_Si_bridges": 43, "oxygens_on_one_Si": 10, "O_O_bonds": 0}, "structure_from_the_learned_potentials": {"cell_angstrom": [10.5, 10.5, 30.0], "elements": "Si O Si O O Si Si O Si O O O O Si O Si O O O O Si O Si O O Si Si Si O O O O Si O O Si O O O Si O O O Si O Si O O O O O O O Si Si O O O O O O O Si Si Si O Si O O Si O O Hf Hf Hf Hf Hf O O O Hf Hf O Hf Hf O O O O O O Hf O O O O O O Hf Hf O Hf O O O O O O Hf O O O Hf O Hf O Hf Hf O O O O O Hf O Hf O O O O O Hf Hf O Hf Hf O O O O O O O O Dy O O O O V O O V O O O V O O Dy O O O V O V O O O V", "tags": "11110010100100000000010111100001010100101010001010110011000111111111001122212222211122112112121211111212111212122212112122121212122112212111212211111111111111111111111111", "positions_angstrom": [[7.401, 4.822, 9.249], [4.971, 2.184, 11.704], [0.935, 2.34, 11.946], [0.178, 8.354, 10.179], [0.617, 8.298, 5.872], [5.634, 7.336, 8.553], [5.698, 3.642, 11.8], [6.863, 6.361, 9.003], [8.698, 0.698, 12.114], [8.092, 10.269, 7.949], [0.619, 5.64, 6.008], [5.146, 8.137, 9.842], [3.835, 1.949, 5.382], [0.667, 4.243, 6.838], [4.625, 6.351, 7.727], [8.202, 0.136, 6.354], [4.425, 3.103, 7.624], [7.179, 9.641, 5.542], [0.771, 4.534, 8.437], [8.822, 2.155, 8.583], [4.677, 1.736, 8.462], [6.62, 3.975, 10.44], [8.435, 2.931, 7.216], [2.659, 8.926, 9.42], [6.146, 5.057, 16.296], [1.572, 8.327, 13.974], [3.768, 1.256, 11.165], [1.352, 7.004, 6.468], [7.817, 1.752, 6.231], [5.42, 7.312, 5.381], [9.778, 3.491, 6.516], [8.048, 0.779, 10.603], [3.579, 0.453, 6.025], [5.561, 0.76, 13.923], [2.006, 3.444, 6.406], [3.799, 8.7, 10.556], [9.753, 10.49, 5.874], [1.272, 7.04, 8.102], [3.399, 7.572, 11.579], [5.799, 8.831, 5.947], [4.141, 10.173, 11.219], [2.869, 7.014, 5.92], [2.296, 1.478, 11.789], [7.788, 0.97, 8.997], [6.238, 1.427, 8.786], [0.658, 9.84, 6.37], [8.959, 4.832, 9.698], [2.009, 0.063, 5.816], [0.512, 5.856, 10.82], [0.725, 9.852, 7.979], [3.335, 2.128, 17.544], [3.151, 8.632, 13.92], [3.978, 0.544, 7.603], [3.627, 3.347, 6.228], [10.478, 7.269, 11.392], [10.226, 1.263, 12.128], [5.976, 8.555, 7.54], [4.214, 4.76, 5.629], [7.401, 4.099, 7.739], [0.846, 7.655, 12.705], [8.025, 1.48, 13.378], [3.648, 1.823, 9.672], [8.064, 8.147, 12.868], [0.051, 4.607, 9.896], [6.608, 1.96, 14.042], [8.889, 7.198, 11.821], [1.186, 8.531, 8.918], [6.468, 7.962, 13.129], [4.566, 9.791, 5.464], [4.319, 6.324, 6.124], [0.503, 3.27, 10.696], [6.432, 3.401, 13.279], [6.823, 4.473, 23.087], [9.41, 2.72, 24.186], [4.16, 9.722, 24.179], [4.949, 3.235, 16.94], [9.412, 9.719, 24.183], [8.264, 0.973, 24.611], [5.414, 6.221, 22.603], [2.692, 6.222, 22.798], [1.576, 4.473, 23.09], [1.359, 8.146, 17.197], [1.377, 1.107, 20.967], [10.406, 2.545, 20.463], [9.41, 6.218, 24.185], [5.454, 4.475, 24.562], [9.537, 8.414, 20.19], [0.904, 6.738, 18.713], [0.204, 7.975, 24.552], [5.986, 6.64, 18.363], [8.225, 6.897, 16.759], [1.577, 7.973, 23.082], [6.603, 2.143, 15.774], [8.262, 4.473, 24.614], [3.948, 5.609, 20.093], [0.203, 4.468, 24.56], [2.038, 10.1, 16.562], [9.508, 0.527, 20.446], [0.611, 9.77, 20.495], [6.677, 0.455, 17.094], [0.564, 4.5, 20.725], [6.826, 7.968, 23.084], [3.931, 0.271, 20.126], [2.689, 2.725, 22.802], [1.235, 3.904, 16.046], [1.279, 3.316, 13.229], [5.717, 1.67, 18.379], [0.165, 2.715, 22.604], [6.634, 2.712, 20.077], [7.944, 6.219, 22.792], [8.554, 5.847, 19.506], [5.411, 2.731, 22.603], [6.827, 0.973, 23.084], [2.689, 9.723, 22.791], [2.814, 7.086, 19.621], [5.453, 0.974, 24.551], [3.454, 0.293, 18.026], [5.767, 6.302, 20.429], [8.263, 7.965, 24.611], [4.262, 8.142, 20.601], [7.939, 2.724, 22.797], [3.013, 7.976, 24.609], [9.111, 3.973, 17.038], [4.16, 2.724, 24.188], [6.824, 8.067, 20.985], [1.574, 0.972, 23.084], [7.231, 9.393, 15.799], [3.013, 0.971, 24.61], [1.33, 7.502, 15.364], [0.162, 9.724, 22.598], [5.454, 7.973, 24.555], [7.994, 9.731, 20.045], [7.703, 5.246, 17.822], [3.013, 4.476, 24.619], [4.162, 6.223, 24.188], [10.241, 6.36, 20.382], [5.412, 9.718, 22.596], [6.686, 0.737, 20.937], [5.96, 9.572, 19.14], [6.538, 4.53, 21.011], [0.169, 6.218, 22.605], [8.865, 7.841, 14.316], [0.203, 0.968, 24.558], [7.936, 9.72, 22.802], [4.366, 6.554, 13.103], [1.425, 7.829, 21.004], [2.165, 1.462, 14.74], [4.826, 10.191, 16.708], [2.653, 5.396, 14.145], [5.107, 9.694, 20.602], [3.888, 3.322, 15.086], [10.283, 1.544, 16.045], [2.348, 3.857, 14.573], [9.964, 8.932, 16.728], [3.84, 5.001, 17.214], [4.721, 4.87, 11.969], [1.096, 0.474, 15.356], [1.819, 9.527, 18.898], [4.83, 7.165, 15.486], [5.114, 9.333, 14.569], [0.528, 2.622, 18.482], [6.269, 3.971, 18.5], [8.514, 2.877, 19.881], [0.034, 3.044, 16.926], [0.736, 9.772, 14.175], [4.962, 6.231, 16.884], [8.542, 9.642, 12.494], [8.164, 10.444, 18.228], [3.284, 7.602, 17.764], [8.593, 8.308, 15.937]]}, "structure_after_r2SCAN": {"cell_angstrom": [10.5, 10.5, 30.0], "elements": "Si O Si O O Si Si O Si O O O O Si O Si O O O O Si O Si O O Si Si Si O O O O Si O O Si O O O Si O O O Si O Si O O O O O O O Si Si O O O O O O O Si Si Si O Si O O Si O O Hf Hf Hf Hf Hf O O O Hf Hf O Hf Hf O O O O O O Hf O O O O O O Hf Hf O Hf O O O O O O Hf O O O Hf O Hf O Hf Hf O O O O O Hf O Hf O O O O O Hf Hf O Hf Hf O O O O O O O O Dy O O O O V O O V O O O V O O Dy O O O V O V O O O V", "tags": "11110010100100000000010111100001010100101010001010110011000111111111001122212222211122112112121211111212111212122212112122121212122112212111212211111111111111111111111111", "positions_angstrom": [[7.393, 4.825, 9.227], [4.95, 2.194, 11.666], [0.915, 2.337, 11.889], [0.156, 8.354, 10.13], [0.617, 8.298, 5.872], [5.634, 7.336, 8.553], [5.65, 3.664, 11.723], [6.863, 6.361, 9.003], [8.686, 0.713, 12.095], [8.092, 10.269, 7.949], [0.619, 5.64, 6.008], [5.142, 8.132, 9.849], [3.835, 1.949, 5.382], [0.667, 4.243, 6.838], [4.625, 6.351, 7.727], [8.202, 0.136, 6.354], [4.425, 3.103, 7.624], [7.179, 9.641, 5.542], [0.771, 4.534, 8.437], [8.822, 2.155, 8.583], [4.677, 1.736, 8.462], [6.587, 3.982, 10.392], [8.435, 2.931, 7.216], [2.658, 8.956, 9.386], [6.108, 5.187, 16.11], [1.533, 8.372, 13.852], [3.749, 1.254, 11.14], [1.352, 7.004, 6.468], [7.817, 1.752, 6.231], [5.42, 7.312, 5.381], [9.778, 3.491, 6.516], [8.042, 0.778, 10.597], [3.579, 0.453, 6.025], [5.516, 0.86, 13.845], [2.006, 3.444, 6.406], [3.783, 8.713, 10.519], [9.753, 10.49, 5.874], [1.272, 7.04, 8.102], [3.338, 7.582, 11.521], [5.799, 8.831, 5.947], [4.134, 10.171, 11.224], [2.869, 7.014, 5.92], [2.274, 1.476, 11.756], [7.788, 0.97, 8.997], [6.238, 1.427, 8.786], [0.658, 9.84, 6.37], [8.941, 4.826, 9.696], [2.009, 0.063, 5.816], [0.486, 5.838, 10.808], [0.725, 9.852, 7.979], [3.269, 2.203, 17.334], [3.101, 8.698, 13.798], [3.978, 0.544, 7.603], [3.627, 3.347, 6.228], [10.433, 7.263, 11.318], [10.216, 1.27, 12.144], [5.976, 8.555, 7.54], [4.214, 4.76, 5.629], [7.401, 4.099, 7.739], [0.777, 7.673, 12.629], [7.994, 1.517, 13.329], [3.624, 1.815, 9.653], [8.027, 8.157, 12.774], [0.031, 4.597, 9.872], [6.579, 2.042, 13.95], [8.834, 7.21, 11.72], [1.188, 8.532, 8.891], [6.426, 7.989, 13.005], [4.566, 9.791, 5.464], [4.319, 6.324, 6.124], [0.459, 3.237, 10.641], [6.423, 3.477, 13.183], [6.701, 4.626, 22.902], [9.289, 2.873, 24.001], [4.038, 9.875, 23.994], [4.875, 3.327, 16.759], [9.291, 9.872, 23.998], [8.142, 1.126, 24.426], [5.292, 6.374, 22.418], [2.57, 6.375, 22.614], [1.455, 4.626, 22.905], [1.301, 8.242, 17.036], [1.278, 1.248, 20.782], [10.328, 2.691, 20.267], [9.288, 6.371, 24.0], [5.332, 4.628, 24.377], [9.454, 8.542, 19.999], [0.831, 6.854, 18.55], [0.082, 8.128, 24.367], [5.921, 6.723, 18.208], [8.146, 7.062, 16.705], [1.455, 8.126, 22.897], [6.558, 2.258, 15.66], [8.14, 4.626, 24.429], [3.865, 5.742, 19.915], [0.081, 4.621, 24.375], [2.001, 10.178, 16.399], [9.414, 0.664, 20.253], [0.527, 9.909, 20.306], [6.588, 0.535, 16.923], [0.504, 4.64, 20.575], [6.704, 8.12, 22.899], [3.846, 0.412, 19.964], [2.568, 2.878, 22.617], [1.23, 4.016, 15.89], [1.247, 3.371, 13.134], [5.618, 1.757, 18.206], [0.043, 2.868, 22.419], [6.541, 2.844, 19.89], [7.822, 6.372, 22.607], [8.494, 5.938, 19.328], [5.289, 2.884, 22.418], [6.705, 1.126, 22.899], [2.568, 9.876, 22.606], [2.738, 7.23, 19.463], [5.331, 1.127, 24.366], [3.419, 0.38, 17.838], [5.669, 6.449, 20.258], [8.142, 8.118, 24.426], [4.19, 8.284, 20.433], [7.817, 2.877, 22.612], [2.891, 8.129, 24.424], [9.079, 4.094, 16.819], [4.038, 2.877, 24.004], [6.729, 8.232, 20.802], [1.452, 1.125, 22.9], [7.198, 9.508, 15.602], [2.891, 1.124, 24.425], [1.286, 7.546, 15.239], [0.04, 9.877, 22.413], [5.332, 8.126, 24.37], [7.923, 9.858, 19.864], [7.664, 5.329, 17.634], [2.891, 4.629, 24.434], [4.04, 6.376, 24.003], [10.158, 6.493, 20.191], [5.291, 9.871, 22.411], [6.572, 0.855, 20.748], [5.843, 9.706, 18.937], [6.436, 4.669, 20.815], [0.047, 6.371, 22.42], [8.798, 7.812, 14.229], [0.082, 1.12, 24.373], [7.814, 9.873, 22.617], [4.387, 6.584, 12.989], [1.331, 7.98, 20.832], [2.166, 1.505, 14.57], [4.762, 10.255, 16.506], [2.621, 5.499, 13.992], [5.03, 9.848, 20.418], [3.879, 3.41, 14.897], [10.275, 1.658, 15.87], [2.331, 3.958, 14.42], [9.932, 9.066, 16.543], [3.788, 5.084, 17.037], [4.635, 4.863, 11.88], [1.069, 0.553, 15.19], [1.768, 9.638, 18.741], [4.772, 7.266, 15.342], [5.062, 9.41, 14.377], [0.471, 2.769, 18.307], [6.232, 4.047, 18.288], [8.425, 3.002, 19.71], [0.004, 3.16, 16.732], [0.702, 9.82, 14.045], [4.912, 6.324, 16.729], [8.53, 9.659, 12.487], [8.085, 10.508, 18.037], [3.232, 7.702, 17.612], [8.54, 8.417, 15.806]]}, "notes_on_the_results": {"known_limit": "Where our DFT code holds a lanthanide's 4f shell in the core, it uses pslibrary's PAW files with an added f projector. That projector was set by agreement with VASP, so a repeat in VASP isn't wholly independent. "}, "run_times": ["melt and quench of 2 cells with the learned potential PET-MAD, 64 runs (170 atoms): 2,067 to 5,485 s each on 4 vCPUs (AMD EPYC, Intel Xeon).", "r²SCAN relaxation in our DFT code, 127 runs (170 atoms): 118 to 1,572 s each on 16 vCPUs (AMD EPYC, Intel Xeon).", "HSE06 single point in our DFT code, 4 runs (170 atoms): 917 to 1,765 s each on 16 vCPUs (AMD EPYC, Intel Xeon)."]}